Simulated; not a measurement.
{"formula": "CsRb2KSb2O5", "space_group": "Cm", "property": "effective masses", "method": {"name": "r²SCAN without spin–orbit coupling or phonons, as the bare bands' conductivity masses, averaged over each edge's carriers at 300 K", "program": "The DFT code and BoltzTraP2 26.3.1", "known_error": "We have no test on bands as narrow as its holes', whose masses depend strongly on the functional, and whose real carriers often hop as small polarons, while in our tests the electrons' masses of 12 semiconductors were 8% off HSE06's."}, "notes": ["A carrier's mass is the harmonic mean over directions.", "The distance to the next band is the least at one k-point, among the states within 0.1 eV of the edge.", "The remaining notes are on the crystal's structure and ground state.", "The gap in r²SCAN is typically 20 to 30% too narrow, by our tests."], "values": {"electron_mass_mₑ": 1.5, "electron_masses_by_direction_mₑ": {"at 14° from the normal to the bc plane": 0.85, "along b": 1.6, "at 14° from c": 4.8}, "electron_density_of_states_mass_mₑ": 1.7, "effective_density_of_conduction_states_at_300_K_per_cm3": 5.6e+19, "conduction_bottom_at": "Γ", "distance_to_the_next_conduction_band_eV": 0.14, "hole_mass_mₑ": 3.9, "hole_masses_by_direction_mₑ": {"at 9° from [10−1]": 2.3, "at 5° from [101]": 4.4, "along b": 9.7}, "hole_density_of_states_mass_mₑ": 4.1, "effective_density_of_valence_states_at_300_K_per_cm3": 2.1e+20, "valence_top_at": "Γ", "distance_to_the_next_valence_band_eV": 0.39}, "structure": {"cell": {"a": 10.201, "b": 6.673, "c": 7.893, "beta": 98.18}, "sites": [["Cs", "2a", 0, 0, 0], ["Rb", "2a", 0.3286, 0, 0.362], ["Rb", "2a", 0.6602, 0, 0.6522], ["K", "2a", 0.9922, 0, 0.5011], ["Sb", "2a", 0.3596, 0, 0.8337], ["Sb", "2a", 0.6535, 0, 0.1986], ["O", "2a", 0.5445, 0, 0.9659], ["O", "4b", 0.0785, 0.2793, 0.3061], ["O", "4b", 0.3855, 0.2204, 0.6872]], "relaxed_in": "r²SCAN", "starting_structure": "a calculated one from the Open Quantum Materials Database"}, "ground_state": {"method": "r²SCAN", "program": "dft", "energy_above_hull_meV_per_atom": 14, "magnetic_order": "none"}, "run_times": {"this_property": ["r²SCAN single point with band energies (11 atoms, 36 k-points, bands at 57 k-points): 21 s on 4 vCPUs (AMD EPYC).", "r²SCAN single point with band energies, 4 runs (11 atoms, 36 k-points): from 13 s (bands at 290 k-points) to 17 s (bands at 320 k-points) on 16 vCPUs, summing to 57 s.", "BoltzTraP2, band interpolation and Boltzmann transport (11 atoms, 4 bands, 569 irreducible k-points): 5 s on 4 vCPUs (Intel Xeon).", "Together these used 17 vCPU-minutes."]}}